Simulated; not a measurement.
{"formula": "Ba2Rh3IrSn4", "space_group": "P-4m2", "property": "Bader charges", "method": {"name": "r²SCAN, with Bader's analysis of the density", "program": "our DFT code", "known_error": "In our tests on over 100 crystals, our DFT code's and VASP's mean charges of an element differed by 0.01 e in the median, and by about 0.3 e at most, in perchlorates, where our DFT code's match a calculation with all the electrons."}, "notes": ["Sites are numbered by element in the order of the structure's list, and are given only where an element's atoms differ by 0.05 e or more.", "A Bader charge is not an oxidation state: in a salt it's usually smaller, and in an alloy it also counts how the atoms share the space.", "Our own script averages the atoms' charges, and gives any maximum of the density on a bond between two like atoms of a non-metal or metalloid to those atoms.", "Electrons between the atoms, as in an electride, count as an atom's unless the density has a maximum there.", "The values leave out spin–orbit coupling."], "values": {"mean_charges_e": {"Ba": 1.27, "Rh": -0.9, "Ir": -1.06, "Sn": 0.3}, "charges_of_unlike_sites_e": {"Rh1": -0.65, "Rh2": -1.02}, "mean_basin_volumes_Å3": {"Ba": 25.0, "Rh": 23.4, "Ir": 25.3, "Sn": 21.9}}, "structure": {"cell": {"a": 4.604, "c": 10.995}, "sites": [["Ba", "2g", 0, 0.5, 0.2458], ["Rh", "1a", 0, 0, 0], ["Rh", "2g", 0, 0.5, 0.6268], ["Ir", "1b", 0.5, 0.5, 0], ["Sn", "1c", 0.5, 0.5, 0.5], ["Sn", "1d", 0, 0, 0.5], ["Sn", "2g", 0, 0.5, 0.8776]], "relaxed_in": "r²SCAN", "starting_structure": "a calculated one from the Alexandria database"}, "ground_state": {"method": "r²SCAN", "program": "our DFT code", "energy_above_hull_meV_per_atom": 23, "magnetic_order": "none"}, "run_times": {"this_property": ["Our DFT code, r²SCAN single point with Bader charges (10 atoms, 384 k-points): 47 s on 4 vCPUs (AMD EPYC)."]}}